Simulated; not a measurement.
{"formula": "KVHSe2O7", "space_group": "P2_1/m", "property": "magnetic ground state among collinear orders", "method": {"name": "r²SCAN+U (U = 1 eV on V)", "program": "dft", "known_error": "On oxides and halides with a U in our tests, it told rightly whether a magnet has a net moment or is an antiferromagnet in 158 of 184, missed measured ordered moments by 0.3 μB on average, and gave an order to 10 of 11 that really have none. Its competing phases and elements may have used one too. Put on one zero, their energies agreed within 0.13 meV per atom in nine of ten, but about one magnetic run in fifty ended in another state."}, "notes": ["The moments are spins alone, and a site's is that within a sphere whose radius is about 0.4 of its atom's shortest bond.", "A label such as O1 counts that element's sites, in the structure's order.", "A U can give moments to a compound with one d electron that really has none, as it does the metal SrVO₃, and VO₂, whose ions really pair."], "caution": "Some of these results are doubtful; see the notes after them.", "values": {"magnetic_order": "antiferromagnetic", "kind_of_order_is_decided_in_this_method": true, "net_moment_μB_per_formula_unit": 0.0, "site_moments_μB": {"V": [0.72, -0.72], "O1": [0.11, -0.11]}, "list_of_orders": [{"order": "spins opposed in none of the V–V pairs at 4.08 Å, all at 5.34 Å and all at 7.85 Å", "energy_meV_per_magnetic_atom": -1.9}, {"order": "the ground state's order (spins opposed in none of the V–V pairs at 4.08 Å, all at 5.34 Å and none at 7.85 Å)", "energy_meV_per_magnetic_atom": -1.9}, {"order": "spins opposed in all of the V–V pairs at 4.08 Å, all at 5.34 Å and none at 7.85 Å", "energy_meV_per_magnetic_atom": -1.6}, {"order": "spins opposed in all of the V–V pairs at 4.08 Å, all at 5.34 Å and all at 7.85 Å", "energy_meV_per_magnetic_atom": -1.6}, {"order": "parallel spins", "energy_meV_per_magnetic_atom": 0}]}, "structure": {"cell": {"a": 4.08, "b": 10.468, "c": 7.846, "beta": 96.7}, "sites": [["K", "2e", 0.4018, 0.25, 0.9445], ["V", "2e", 0.5538, 0.25, 0.4425], ["H", "2a", 0, 0, 0], ["Se", "4f", 0.2058, 0.5109, 0.3098], ["O", "2e", 0.9527, 0.25, 0.4527], ["O", "4f", 0.114, 0.5739, 0.1082], ["O", "4f", 0.4274, 0.1205, 0.2606], ["O", "4f", 0.4879, 0.1169, 0.6193]], "relaxed_in": "r²SCAN+U (U = 1 eV on V)", "starting_structure": "a calculated one from the Materials Project"}, "ground_state": {"method": "r²SCAN+U", "program": "dft", "energy_above_hull_meV_per_atom": 0}, "notes_on_the_results": {"notes": ["By their coarse meshes of k-points, the list's energies can be several meV off.", "Spins are parallel out to 4.08 Å, and opposed in all of the V–V pairs at 5.34 Å and in all at 6.38 Å. The spins form alternating (010) layers, 5.2 Å apart.", "This is the lowest state found from 13 collinear starts. The list's distances and energies, per V, are from rougher runs with fewer k-points, on the structure relaxed from parallel spins. With the full k-points, and relaxed only where that promised a gain, this state lies 1.9 meV per V below parallel spins. Relaxing this order promised next to no gain, so its structure is the one to which the parallel start relaxed. The list leaves out further states, from −1.0 up.", "The electrons with a U may settle in several states, and this is the lowest that a search found in this cell."]}}